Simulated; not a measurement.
{"formula": "La3YbCu2O8", "space_group": "P4mm", "property": "band gap", "method": {"name": "HSE06, without phonons or spin–orbit coupling", "program": "dft", "known_error": "In our tests on 44 magnetic insulators of 3d metals, HSE06 missed the measured gap, mostly an edge of absorption, by 0.7 eV on average, and was usually too wide."}, "notes": ["Whether the gap is direct is judged in the zone of the magnetic cell, which is twice as large as the crystal's primitive cell and folds its bands.", "HSE06 can hold up moments and open a false gap in a compound of more than divalent copper that is really a metal.", "HSE06 with spin–orbit coupling isn't set up here for magnets.", "Spin–orbit coupling, which is left out, splits a partly filled f shell, and may change this gap markedly.", "The remaining notes are on the crystal's structure and ground state.", "r²SCAN binds trivalent Yb too weakly, by about 0.6 eV for each Yb atom beyond its usual error, and divalent YbCl₂ by 0.4, in our tests against measurement. It also puts Yb's filled 4f levels too high, which narrows the gap of a compound of divalent Yb or closes it. r²SCAN binds monovalent Cu in oxides too weakly against divalent Cu and the metal, by about 0.1 eV for each Cu atom in our test against measurement. So it makes Cu₂O unstable against CuO and Cu, though the real one is stable.", "The ground state's band edges weren't searched for again with spin–orbit coupling, so its gap with that may be too wide. The ground state's two gaps alone don't show whether spin–orbit coupling has inverted the bands.", "r²SCAN can choose the wrong magnetic order, or give one to a crystal that really has none."], "structure": {"cell": {"a": 3.94, "c": 12.349}, "sites": [["La", "1a", 0, 0, 0], ["La", "1a", 0, 0, 0.3049], ["La", "1b", 0.5, 0.5, 0.5154], ["Yb", "1b", 0.5, 0.5, 0.8055], ["Cu", "1a", 0, 0, 0.6724], ["Cu", "1b", 0.5, 0.5, 0.1528], ["O", "2c", 0.5, 0, 0.1528], ["O", "2c", 0.5, 0, 0.4103], ["O", "2c", 0.5, 0, 0.6692], ["O", "2c", 0.5, 0, 0.8949]], "relaxed_in": "r²SCAN", "starting_structure": "a guess, made by putting other elements into another crystal's structure, and relaxing or resizing it with learned potentials"}, "values": {"band_gap_eV": 2.2, "gap_type": "indirect", "least_direct_gap_eV": 2.59, "band_gap_with_spin_orbit_eV": null}, "ground_state": {"method": "r²SCAN", "program": "dft", "energy_above_hull_meV_per_atom": 27, "band_gap_eV": 0.12, "band_gap_with_spin_orbit_eV": 0.1, "magnetic_order": "antiferromagnetic"}, "run_times": {"this_property": ["HSE06 single point with band energies (28 atoms, 16 k-points, bands at 4 k-points, spin-polarised): 17 min on 16 vCPUs (Intel Xeon)."]}}